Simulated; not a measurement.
{"material": "amorphous SrTiO₃ on monolayer WS₂", "family": "amorphous insulators on monolayer channels", "design": {"channel": "WS2", "host": "Ti", "guest": "Sr", "share": 0.5, "nitrogen": 0}, "what": "one periodic stack of amorphous SrTiO₃ and monolayer WS₂, with two interfaces", "formula": "Sr23Ti23W12H8O73S24", "method": "A stack is periodic, with one perfect trigonal prismatic sheet of 12 formula units between the two faces of a film of the insulator. The film was melted and quenched alone by the learned potential PET-MAD, with every mass set to 25 u, and four hydrogens on each face, which extra anions balance (two H₂O in an oxide). Restraints kept it within 21 Å, the anions apart, and each hydrogen on an anion near its face. That potential, with D3's dispersion, laid the sheet on the film and set the stack's height. Then r²SCAN+rVV10 relaxed its atoms for up to about eight steps at Γ, and r²SCAN at one other k-point lined up the sheet and the film's middle by the potentials at their atoms. The insulator's edges are medians over 6 cells of the glass alone, which PET-MAD quenched and r²SCAN relaxed. They are from PBE0 with 1/ε∞ of exact exchange, in one snapshot of PET-MAD's zero-point and 300 K vibrations. The sheet is cut from the 2H crystal, as r²SCAN+rVV10 relaxes that. Its edges are the free sheet's in HSE06, each moved as spin–orbit coupling moves r²SCAN's. The code is our DFT code, but for the crystal, the spin–orbit shifts and the glass's ε∞, which are VASP's.", "check_against_measurements": {"summary": "This method failed its check, against 20 barriers for holes by photoemission on MoS₂ and WS₂ of one or more layers. A change of insulator was 1.31 eV off (root mean square), where 0.5 was allowed and predicting no change gives 1.28. The values were 1.0 eV off, and the worst, one each of TiO₂ and ZnO, 2.5 eV. Three changes of channel on silica were 0.95 eV off, against 0.57. Six conduction edges by internal photoemission were from 0.4 eV too low to 1.4 eV too high. These figures are from before hydrogen was tethered to the anions in the melt. The channel's gap, which the barrier for electrons subtracts, is unchecked, as are the density, the permittivity and the bonds.", "properties": {}}, "caveats": ["The barriers rest on the dipoles of the film's faces, which the potential and the assumed amount of hydrogen set, and the standard errors leave that out. The potential feels no long-range field, and nothing keeps a film unpolarised. So a stack's barriers are for the film's middle, between faces whose own can differ by 2 eV. An insulator that is grown on a sheet may meet it quite differently, and its screening of the sheet's gap isn't included.", "A stack has a gap if r²SCAN gives it over 0.3 eV at its one k-point. The others are averaged in, and the mean is unsound if they are the majority.", "By our own rule, a cell is partly crystallised if its cations' strongest Bragg peak is over half a perfect crystal's. Glassy ones have 0.15 to 0.4 of it, and some lie between.", "The hybrid's gaps of these glasses can miss those of real films by about 2 eV either way. Silica's is 9.9 eV against a measured 8.9 (Afanas'ev and Stesmans, 2000).", "The quick quench leaves defects in some films, such as molecules of water, or silicon with under four anions."], "this_stack": {"electron_barrier_ev": 2.411, "hole_barrier_ev": 1.249, "r2scan_gap_at_one_k_point_ev": 1.284}, "mean_of_all_stacks": {"electron_barrier_ev": 2.744, "hole_barrier_ev": 0.913, "percent_with_a_gap": 100.0}, "partly_crystallised": false, "strongest_bragg_peak_of_the_cations": 0.229, "closest_pair_across_without_hydrogen": {"atoms": "S–O", "angstrom": 2.99}, "hydrogens_on_no_anion": 0, "oxygens_with_two_or_more_hydrogens": 0, "quench_ps": 15.3, "structure_from_learned_potential": {"lattice_angstrom": [[10.97, 0.0, 0.0], [-5.485, 9.5, 0.0], [0.0, 0.0, 25.344]], "sites_fractional": [["W", 0.1953, 0.6893, 0.0623], ["S", 0.8621, 0.3563, 0.0004], ["S", 0.8616, 0.3554, 0.1234], ["W", 0.3615, 0.0229, 0.0608], ["S", 0.0296, 0.6884, 0.0005], ["S", 0.0284, 0.6898, 0.1236], ["W", 0.1943, 0.1888, 0.0604], ["S", 0.8626, 0.8568, 0.9997], ["S", 0.8615, 0.856, 0.123], ["W", 0.3625, 0.524, 0.0605], ["S", 0.0279, 0.1895, 0.9999], ["S", 0.0297, 0.1896, 0.1229], ["W", 0.5277, 0.8557, 0.0614], ["S", 0.1956, 0.524, 0.001], ["S", 0.1964, 0.5224, 0.1235], ["W", 0.5291, 0.3557, 0.0596], ["S", 0.1936, 0.0213, 0.9992], ["S", 0.1949, 0.0233, 0.1223], ["W", 0.6961, 0.6896, 0.061], ["S", 0.3609, 0.3562, 0.9983], ["S", 0.3635, 0.358, 0.12], ["W", 0.8621, 0.0227, 0.0616], ["S", 0.5294, 0.6903, 0.9992], ["S", 0.5294, 0.6891, 0.1223], ["W", 0.6945, 0.1898, 0.0615], ["S", 0.3606, 0.8547, 0.9999], ["S", 0.3621, 0.8572, 0.123], ["W", 0.8624, 0.5226, 0.0618], ["S", 0.5287, 0.1882, 0.9988], ["S", 0.5273, 0.1903, 0.1223], ["W", 0.028, 0.8552, 0.0613], ["S", 0.6973, 0.5233, 0.9991], ["S", 0.6932, 0.5217, 0.1225], ["W", 0.0287, 0.3558, 0.0618], ["S", 0.6944, 0.0223, 0.0007], ["S", 0.6945, 0.0227, 0.1231], ["O", 0.5391, 0.492, 0.6575], ["Ti", 0.8433, 0.473, 0.6609], ["O", 0.5748, 0.8892, 0.7295], ["O", 0.908, 0.8858, 0.6078], ["Ti", 0.6814, 0.2945, 0.4478], ["Sr", 0.3486, 0.4738, 0.6026], ["Ti", 0.7785, 0.1665, 0.3354], ["Sr", 0.1528, 0.8439, 0.3303], ["O", 0.3006, 0.2576, 0.2274], ["Ti", 0.0391, 0.5793, 0.8597], ["O", 0.7113, 0.7009, 0.2788], ["Sr", 0.4279, 0.8569, 0.8112], ["O", 0.4535, 0.6819, 0.3587], ["O", 0.6758, 0.1828, 0.4986], ["O", 0.1245, 0.2801, 0.6325], ["Sr", 0.7208, 0.6894, 0.8856], ["O", 0.2526, 0.7557, 0.3978], ["O", 0.8362, 0.1577, 0.6604], ["Sr", 0.1062, 0.9381, 0.8306], ["O", 0.0129, 0.2563, 0.4461], ["O", 0.2772, 0.4613, 0.7488], ["O", 0.4428, 0.9836, 0.6346], ["O", 0.1944, 0.9911, 0.4194], ["Sr", 0.0207, 0.4879, 0.3735], ["O", 0.7928, 0.6866, 0.7862], ["O", 0.185, 0.6539, 0.816], ["O", 0.343, 0.6728, 0.6499], ["O", 0.0969, 0.5709, 0.48], ["Ti", 0.9931, 0.8592, 0.6692], ["O", 0.6309, 0.8587, 0.6275], ["O", 0.6665, 0.1482, 0.2843], ["O", 0.2548, 0.5194, 0.4287], ["O", 0.6553, 0.4586, 0.8536], ["O", 0.3328, 0.9785, 0.8661], ["Ti", 0.3482, 0.0301, 0.4556], ["Sr", 0.5438, 0.2036, 0.5758], ["O", 0.6932, 0.4319, 0.279], ["O", 0.6491, 0.31, 0.6613], ["O", 0.8378, 0.4519, 0.7317], ["Sr", 0.1255, 0.0876, 0.5663], ["Ti", 0.2808, 0.7071, 0.4594], ["Sr", 0.7756, 0.9159, 0.7833], ["O", 0.3105, 0.8439, 0.7167], ["Ti", 0.5048, 0.3269, 0.6886], ["O", 0.8786, 0.4343, 0.828], ["O", 0.2394, 0.3292, 0.5157], ["O", 0.6862, 0.977, 0.364], ["O", 0.8933, 0.1041, 0.5729], ["O", 0.1491, 0.6285, 0.2974], ["Ti", 0.8326, 0.2416, 0.8349], ["O", 0.0017, 0.0087, 0.4801], ["O", 0.6991, 0.7628, 0.5066], ["O", 0.6503, 0.1368, 0.8219], ["O", 0.2345, 0.2068, 0.8212], ["O", 0.896, 0.9354, 0.8652], ["O", 0.0144, 0.3889, 0.5464], ["O", 0.4188, 0.8623, 0.3106], ["Ti", 0.4702, 0.8497, 0.6682], ["O", 0.7517, 0.2845, 0.3839], ["Sr", 0.1316, 0.2088, 0.7353], ["Sr", 0.7883, 0.0325, 0.4836], ["O", 0.002, 0.0412, 0.3699], ["O", 0.5049, 0.2679, 0.4382], ["O", 0.367, 0.6344, 0.5274], ["O", 0.4725, 0.0279, 0.4048], ["Ti", 0.4087, 0.3404, 0.4847], ["Ti", 0.3031, 0.9995, 0.6924], ["O", 0.3465, 0.1967, 0.6529], ["O", 0.4974, 0.808, 0.4495], ["Sr", 0.1533, 0.5761, 0.7235], ["O", 0.884, 0.055, 0.2415], ["Ti", 0.9215, 0.5044, 0.5277], ["Ti", 0.4947, 0.8768, 0.3755], ["Sr", 0.2203, 0.7621, 0.5832], ["O", 0.2815, 0.4535, 0.3151], ["Ti", 0.9728, 0.2795, 0.6113], ["Sr", 0.6446, 0.8871, 0.26], ["O", 0.9955, 0.4545, 0.6473], ["O", 0.0891, 0.4529, 0.8946], ["O", 0.8094, 0.4776, 0.4692], ["O", 0.8973, 0.6645, 0.6627], ["Ti", 0.5195, 0.6752, 0.4853], ["Ti", 0.1031, 0.1164, 0.4237], ["O", 0.1295, 0.9549, 0.7272], ["O", 0.3398, 0.1422, 0.5115], ["O", 0.4954, 0.5227, 0.4471], ["Ti", 0.1336, 0.4, 0.484], ["Sr", 0.6822, 0.1624, 0.725], ["Ti", 0.814, 0.9824, 0.6342], ["Ti", 0.378, 0.4798, 0.3771], ["O", 0.1572, 0.9167, 0.6313], ["Ti", 0.3226, 0.654, 0.2979], ["Sr", 0.4785, 0.4944, 0.2408], ["O", 0.9913, 0.7029, 0.8786], ["Sr", 0.7312, 0.6376, 0.5839], ["Ti", 0.7463, 0.5069, 0.7917], ["Ti", 0.7255, 0.5879, 0.3227], ["O", 0.2791, 0.2912, 0.408], ["O", 0.5684, 0.4114, 0.7563], ["O", 0.5361, 0.7071, 0.8298], ["O", 0.9801, 0.6839, 0.5406], ["O", 0.8863, 0.6639, 0.3625], ["O", 0.4126, 0.6696, 0.238], ["O", 0.9569, 0.2837, 0.3224], ["Sr", 0.5033, 0.2147, 0.3327], ["Sr", 0.915, 0.7629, 0.4548], ["Sr", 0.2867, 0.4499, 0.842], ["O", 0.4393, 0.1325, 0.7355], ["O", 0.2653, 0.0752, 0.2998], ["O", 0.8966, 0.9552, 0.6983], ["Sr", 0.5243, 0.6139, 0.739], ["O", 0.514, 0.422, 0.5406], ["Sr", 0.1023, 0.1911, 0.2911], ["O", 0.9062, 0.1901, 0.7832], ["O", 0.7916, 0.438, 0.5821], ["O", 0.865, 0.1775, 0.8988], ["O", 0.3034, 0.8714, 0.497], ["Sr", 0.4584, 0.2223, 0.8299], ["O", 0.5372, 0.475, 0.346], ["H", 0.2869, 0.1267, 0.2662], ["H", 0.2759, 0.2008, 0.1962], ["H", 0.8855, 0.1249, 0.2181], ["H", 0.7568, 0.406, 0.263], ["H", 0.0255, 0.3773, 0.9176], ["H", 0.9114, 0.0203, 0.8828], ["H", 0.786, 0.1225, 0.9218], ["H", 0.3237, 0.9527, 0.9028]]}, "structure_after_r2scan": {"lattice_angstrom": [[10.97, 0.0, 0.0], [-5.485, 9.5, 0.0], [0.0, 0.0, 25.344]], "sites_fractional": [["W", 0.2517, 0.7203, 0.0632], ["S", 0.9179, 0.3877, 0.0007], ["S", 0.9183, 0.3871, 0.1243], ["W", 0.4187, 0.0541, 0.062], ["S", 0.0867, 0.7203, 0.0007], ["S", 0.0846, 0.7207, 0.1248], ["W", 0.2509, 0.2206, 0.0617], ["S", 0.9187, 0.8873, 0.9999], ["S", 0.9184, 0.8876, 0.1244], ["W", 0.4184, 0.5543, 0.0623], ["S", 0.0846, 0.2205, 0.9998], ["S", 0.0839, 0.2201, 0.1238], ["W", 0.584, 0.8869, 0.0627], ["S", 0.2529, 0.5551, 0.0009], ["S", 0.2513, 0.5527, 0.1248], ["W", 0.5857, 0.3875, 0.0612], ["S", 0.2512, 0.0534, 0.0001], ["S", 0.2513, 0.0532, 0.1234], ["W", 0.7525, 0.7211, 0.0622], ["S", 0.4178, 0.3878, 0.9995], ["S", 0.4198, 0.3876, 0.1227], ["W", 0.9182, 0.0536, 0.0621], ["S", 0.5848, 0.7209, 0.0005], ["S", 0.586, 0.7205, 0.1244], ["W", 0.7508, 0.2207, 0.0622], ["S", 0.4174, 0.8861, 0.0006], ["S", 0.4184, 0.8881, 0.1249], ["W", 0.9193, 0.5547, 0.0624], ["S", 0.5847, 0.2199, 0.9995], ["S", 0.5846, 0.2215, 0.124], ["W", 0.0843, 0.8862, 0.0621], ["S", 0.7532, 0.5547, 1.0], ["S", 0.7513, 0.5537, 0.1239], ["W", 0.0853, 0.3874, 0.0621], ["S", 0.7497, 0.0523, 0.0012], ["S", 0.7515, 0.0544, 0.124], ["O", 0.5199, 0.482, 0.6573], ["Ti", 0.8274, 0.4627, 0.6606], ["O", 0.5564, 0.8773, 0.7311], ["O", 0.8895, 0.8744, 0.6077], ["Ti", 0.6639, 0.2871, 0.4484], ["Sr", 0.3301, 0.4637, 0.602], ["Ti", 0.7542, 0.1596, 0.3363], ["Sr", 0.1374, 0.8318, 0.3281], ["O", 0.2713, 0.2529, 0.2235], ["Ti", 0.0247, 0.5843, 0.8612], ["O", 0.6986, 0.6855, 0.2794], ["Sr", 0.4117, 0.845, 0.8131], ["O", 0.435, 0.6715, 0.3572], ["O", 0.6607, 0.1729, 0.4976], ["O", 0.1091, 0.2693, 0.6333], ["Sr", 0.7178, 0.6836, 0.8829], ["O", 0.235, 0.745, 0.3966], ["O", 0.8204, 0.1499, 0.6603], ["Sr", 0.0964, 0.9187, 0.8281], ["O", 0.9943, 0.2417, 0.4459], ["O", 0.2536, 0.4581, 0.7544], ["O", 0.4244, 0.9724, 0.6338], ["O", 0.1765, 0.9811, 0.4182], ["Sr", 0.003, 0.4795, 0.3726], ["O", 0.782, 0.6782, 0.7858], ["O", 0.1512, 0.6849, 0.8129], ["O", 0.3271, 0.6609, 0.6516], ["O", 0.0765, 0.5569, 0.4777], ["Ti", 0.9769, 0.8503, 0.6687], ["O", 0.6146, 0.8538, 0.6281], ["O", 0.6479, 0.1491, 0.284], ["O", 0.2371, 0.5069, 0.4283], ["O", 0.6408, 0.4485, 0.8525], ["O", 0.3247, 0.9745, 0.8682], ["Ti", 0.3287, 0.018, 0.4554], ["Sr", 0.5272, 0.1914, 0.576], ["O", 0.6662, 0.4152, 0.2741], ["O", 0.6332, 0.2999, 0.661], ["O", 0.818, 0.4383, 0.7323], ["Sr", 0.1081, 0.0758, 0.5663], ["Ti", 0.2616, 0.695, 0.4586], ["Sr", 0.7611, 0.9075, 0.7819], ["O", 0.2966, 0.8376, 0.716], ["Ti", 0.4882, 0.3165, 0.6876], ["O", 0.8718, 0.4312, 0.8291], ["O", 0.2228, 0.3181, 0.5145], ["O", 0.6649, 0.969, 0.3622], ["O", 0.8791, 0.0963, 0.5727], ["O", 0.134, 0.6162, 0.2959], ["Ti", 0.8227, 0.2387, 0.8334], ["O", 0.9837, 0.9956, 0.48], ["O", 0.6793, 0.7502, 0.5062], ["O", 0.6394, 0.1302, 0.8236], ["O", 0.2207, 0.1952, 0.8209], ["O", 0.8903, 0.9313, 0.862], ["O", 0.0014, 0.3817, 0.5467], ["O", 0.4001, 0.8512, 0.3088], ["Ti", 0.4508, 0.8394, 0.6695], ["O", 0.731, 0.2814, 0.3831], ["Sr", 0.1137, 0.2026, 0.7365], ["Sr", 0.7707, 0.0195, 0.4849], ["O", 0.9783, 0.0238, 0.3697], ["O", 0.4852, 0.2547, 0.4387], ["O", 0.3479, 0.6247, 0.5272], ["O", 0.4515, 0.0165, 0.4035], ["Ti", 0.3916, 0.3281, 0.4858], ["Ti", 0.2872, 0.9924, 0.6906], ["O", 0.3334, 0.1848, 0.6504], ["O", 0.4784, 0.7958, 0.4481], ["Sr", 0.1304, 0.5714, 0.726], ["O", 0.8656, 0.0511, 0.2377], ["Ti", 0.9062, 0.4953, 0.5274], ["Ti", 0.472, 0.8647, 0.3745], ["Sr", 0.2046, 0.751, 0.5833], ["O", 0.2667, 0.4423, 0.3137], ["Ti", 0.958, 0.2705, 0.6118], ["Sr", 0.6361, 0.8708, 0.2655], ["O", 0.981, 0.4462, 0.648], ["O", 0.1102, 0.4851, 0.8946], ["O", 0.7893, 0.469, 0.4701], ["O", 0.881, 0.6542, 0.6628], ["Ti", 0.4997, 0.6636, 0.4848], ["Ti", 0.0819, 0.1031, 0.423], ["O", 0.115, 0.9486, 0.7258], ["O", 0.3211, 0.1295, 0.5117], ["O", 0.4737, 0.5085, 0.4475], ["Ti", 0.1142, 0.3873, 0.4834], ["Sr", 0.6651, 0.1512, 0.7248], ["Ti", 0.7982, 0.9742, 0.6342], ["Ti", 0.3591, 0.466, 0.3771], ["O", 0.14, 0.9057, 0.6303], ["Ti", 0.3083, 0.6432, 0.2962], ["Sr", 0.4591, 0.4772, 0.245], ["O", 0.9628, 0.6913, 0.8871], ["Sr", 0.7149, 0.6269, 0.5839], ["Ti", 0.7294, 0.4964, 0.7898], ["Ti", 0.7107, 0.5676, 0.3216], ["O", 0.2583, 0.2772, 0.4041], ["O", 0.5507, 0.4044, 0.7554], ["O", 0.5197, 0.6937, 0.8309], ["O", 0.9647, 0.6749, 0.5395], ["O", 0.8709, 0.6416, 0.3612], ["O", 0.4054, 0.661, 0.2372], ["O", 0.9339, 0.2703, 0.3229], ["Sr", 0.4749, 0.2036, 0.3358], ["Sr", 0.8977, 0.7514, 0.4535], ["Sr", 0.2852, 0.4372, 0.8449], ["O", 0.4236, 0.1261, 0.7344], ["O", 0.2433, 0.0645, 0.2966], ["O", 0.8824, 0.9486, 0.6977], ["Sr", 0.5006, 0.6025, 0.7385], ["O", 0.4978, 0.4091, 0.5412], ["Sr", 0.082, 0.1815, 0.2921], ["O", 0.8888, 0.1827, 0.7807], ["O", 0.7778, 0.4296, 0.5827], ["O", 0.8899, 0.2015, 0.8964], ["O", 0.2843, 0.8583, 0.4962], ["Sr", 0.4454, 0.2122, 0.8279], ["O", 0.5215, 0.4639, 0.3468], ["H", 0.2641, 0.1117, 0.2625], ["H", 0.247, 0.192, 0.1935], ["H", 0.8575, 0.1315, 0.2272], ["H", 0.7022, 0.3519, 0.2673], ["H", 0.0431, 0.3974, 0.9117], ["H", 0.9216, 0.0241, 0.8763], ["H", 0.8222, 0.1406, 0.9223], ["H", 0.3214, 0.9607, 0.9057]]}, "definitions": "The barrier for holes is the channel's valence edge less the insulator's, and that for electrons is the insulator's conduction edge less the channel's. By our own rule, the glass's valence edge passes over one filled level for every 20 anions, which in oxides usually puts it 0.2 to 0.7 eV under the highest, and with nitrogen can put it further. Its conduction edge passes over up to as many empty levels that are spread over fewer than ten atoms.", "run_times": ["r²SCAN and HSE06 on the channel in our DFT code, 2 runs (3 to 12 atoms): 22 to 28 s each on 16 vCPUs (AMD EPYC, Intel Xeon).", "melt, quench and vibrations of the glass with PET-MAD, 6 runs (105 atoms): 3,037 to 3,179 s each on 4 vCPUs (AMD EPYC).", "r²SCAN relaxation of the glass in our DFT code, 6 runs (105 atoms): 158 to 1,038 s each on 16 vCPUs (AMD EPYC, Intel Xeon).", "levels of the glass in our DFT code, once with HSE06 and twice with dielectric-dependent PBE0, 6 runs (105 atoms): 430 to 1,844 s each on 16 vCPUs (AMD EPYC, Intel Xeon).", "melt and quench of the film with PET-MAD, 16 runs (127 atoms): 1,414 to 2,764 s each on 4 vCPUs (AMD EPYC, Intel Xeon).", "relaxation of the sheet on the film with PET-MAD and D3, 16 runs (163 atoms): 468 to 763 s each on 4 vCPUs (AMD EPYC).", "r²SCAN+rVV10 relaxation of the stack in our DFT code, 16 runs (163 atoms): 71 to 188 s each on 16 vCPUs (AMD EPYC, Intel Xeon)."]}